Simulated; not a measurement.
{"formula": "La3IrIn2", "space_group": "Cmmm", "property": "electric field gradients and quadrupole couplings", "method": {"name": "r²SCAN", "program": "dft", "known_error": "These runs use's own PAW data, which differ from the ground state's."}, "notes": ["The gradients are for atoms at rest. Vzz is the tensor's principal value of largest size. A coupling is the size of eQVzz/h, for the isotope's tabulated quadrupole moment Q (Stone, IAEA, INDC(NDS)-0833, 2021). A site's number counts its element's sites in the structure's order.", "Spin–orbit coupling is left out, which can move the gradients at and beside Ir and In. In our tests it moved some heavy elements' by next to nothing, and Bi's in Bi₂Se₃ by over half."], "caution": "Some of these results are doubtful; see the notes after them.", "values": {"sites": {"La1": {"Vzz_1e21_V_per_m2": 17.2, "asymmetry": 0.65, "isotope": "139La", "quadrupole_coupling_size_MHz": 85.7, "highest_NQR_line_MHz": 17.5}, "La2": {"Vzz_1e21_V_per_m2": 7.18, "asymmetry": 0.2, "isotope": "139La", "quadrupole_coupling_size_MHz": 35.8, "highest_NQR_line_MHz": 7.63}, "Ir": {"Vzz_1e21_V_per_m2": 22.8, "asymmetry": 0.52, "Vzz_axis": "along a (towards a neighbouring La)", "isotope": "191Ir", "quadrupole_coupling_size_MHz": 450, "highest_NQR_line_MHz": 235}, "In": {"Vzz_1e21_V_per_m2": -8.08, "asymmetry": 0.88, "isotope": "115In", "quadrupole_coupling_size_MHz": 151, "highest_NQR_line_MHz": 23.5}}}, "structure": {"cell": {"a": 5.402, "b": 17.233, "c": 3.963}, "sites": [["La", "2a", 0, 0, 0], ["La", "4j", 0, 0.3704, 0.5], ["Ir", "2b", 0.5, 0, 0], ["In", "4i", 0, 0.1987, 0]], "relaxed_in": "r²SCAN", "starting_structure": "a calculated one from the Alexandria database"}, "ground_state": {"method": "r²SCAN", "program": "dft", "energy_above_hull_meV_per_atom": 97, "magnetic_order": "none"}, "notes_on_the_results": {"notes": ["By Löwdin's projections in the DFT code, Ir's d orbitals hold 8.06 electrons, and dxy + dx²−y² − (dxz + dyz)/2 − dz² is +0.10, with z along the axis of Vzz. These counts move charge from anions to cations, so they compare only between sites with like neighbours, and to about 0.03 electron. A positive imbalance makes Vzz more positive, but uneven p orbitals, which aren't counted, often outweigh it.", "The gradient at Ir is less sure than the known error says.", "At La1, La2 and In, a coarser mesh of k-points may change the gradient by up to a quarter, or by 0.04 × 10²¹ V/m² where it is small.", "Where the asymmetry is near 1, Vzz's sign and axis say little."]}, "run_times": {"this_property": ["r²SCAN single point with electric field gradients (6 atoms, 2,176 k-points): 68 s on 4 vCPUs (Intel Xeon).", "r²SCAN single point with electric field gradients on a coarser k-mesh as a check (6 atoms, 1,080 k-points): 48 s on 4 vCPUs (Intel Xeon).", "r²SCAN single point (6 atoms, 486 k-points): 25 s on 4 vCPUs (AMD EPYC).", "Together these used 9.4 vCPU-minutes."]}}